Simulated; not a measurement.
{"step": "CH2C(O)CHCCH* → CH2C(O)CHC* + CH*", "face": "Mo(110)", "about": "Part of a network of reactions for the thermal atomic layer deposition of Mo on itself. The slab was cut from the crystal at rev-vdW-DF2's lattice (a = 3.149 Å), and is 6.7 Å thick, with its lowest 50% of atoms held. In rev-vdW-DF2's tests of this slab with Cl, CO and an adatom, a finer k-mesh than the energies' moved an energy of adsorption by up to 0.03 eV (1.5%), a wider cell (where the site was the same) by 0.02 eV (0.8%), and more held layers by 0.02 eV (0.9%), where the percentages are of those energies' mean size. ", "method": "Plane-wave PAW DFT in our DFT code. rev-vdW-DF2 made the structures and vibrations, from starts that learned potentials proposed, and r²SCAN+rVV10, optB88-vdW and RPBE are single points on those structures. optB88-vdW is close kin to rev-vdW-DF2, so their agreement shows little, and RPBE has no dispersion, so it binds large fragments too weakly. A star marks what is adsorbed. Each fragment is alone in its cell on a clean face, where a film that grows is crowded and rough. Energies are electronic, with no zero-point energy unless they say so. The slab is Mo64, with its lowest 32 atoms held, in a cell of 1.12 nm² by 22.5 Å, with a dipole correction. Its k-mesh is 2×2 shifted for structures and 3×3 for energies, which are extrapolated from a Gaussian smearing of 0.2 eV. Each energy had a search for lower electronic states. rev-vdW-DF2's also tested for a magnet, and the other methods have spin only where it found one. Wavenumbers are with the slab held still, so by the reduced mass the stretch of a bond to one of its atoms is too low, by up to about half where that atom is much the lighter. Reactants and products are each at their lowest found, and apart, from runs that aren't among those timed here. Atoms count as bonded within 1.22 times the sum of their covalent radii plus 0.1 Å, and hollows of different stacking aren't told apart.", "search": "The learned potential PET-MAD began 18 scans and 40 guesses with the bonds half made, and refined the lowest, which it also tried at 24 other places. Another learned potential climbed from 32 copies of the lowest tops. DFT tried 2 of the lowest paths, and a lower one may exist. Moves between sites and conformers are taken to be faster than the step. One calculator jumped between all these structures, which is the likely cause of any warning on its trajectory's energy.", "known_errors": ["Against 15 barriers of small molecules on Ru, Rh, Ir and NiAl, derived from measurements (three are those of functionals that match molecular beams, one of them RPBE), the mean absolute error was 0.41 eV (46% of the mean size) in rev-vdW-DF2, 0.50 (55%) in r²SCAN+rVV10, 0.35 (39%) in optB88-vdW and 0.16 (18%) in RPBE. On average rev-vdW-DF2 put the 7 from the gas 0.56 eV (77%) too low, the 5 splittings on the surface 0.29 eV (31%) too low and the 3 recombinations 0.28 eV (22%) too high. In rev-vdW-DF2, 29 differences between them of over 0.2 eV (0.87 on average) were 58% off, and 86% had the right sign. So rev-vdW-DF2 missed our pass mark (0.2 eV and 25%, with differences under 50% off and 85% right in sign). RPBE met it. Trends between faces are barely tested. No measured case had a halogen, a precursor or a large ligand, or was on Mo or a silicide.", "A random 162 steps were searched again on PET-MAD alone, about three times as hard and from another seed. In rev-vdW-DF2 its top was over 0.1 eV lower (about 14% of a typical barrier) in 24, and that much higher in 11. Only 10 of the lower ones were converged saddles that lead to the products, and those were at most 0.5 eV lower.", "As a test of the program alone, VASP made r²SCAN+rVV10 single points on the same structures for 1099 steps of smaller fragments without spin. Its barriers differed from our DFT code's by a mean 0.004 eV (0.6% of their mean size), and by at most 0.03."], "outcome": "The top is a saddle that was converged on DFT's forces, with a negative curvature along its mode. DFT relaxations from its two sides gave the structures before and after it. Those could stop at 0.05 eV/Å, so either may be a shelf and no true minimum.", "top_above_the_reactants_eV": {"rev-vdW-DF2": 0.91, "r²SCAN+rVV10": 0.87, "optB88-vdW": 0.95, "RPBE": 1.0, "range": "0.13 eV, 14% of their mean size (0.08 eV without RPBE)"}, "reaction_energy_eV": {"rev-vdW-DF2": -0.28, "r²SCAN+rVV10": -0.41, "optB88-vdW": -0.26, "RPBE": -0.24, "range": "0.17 eV, 57% of their mean size (0.15 eV without RPBE)", "signs": "agree"}, "rates": {"about": "By transition-state theory, at kT/h over the highest in free energy of the top and the two sides, with no tunnelling, diffusion or count of equivalent paths. Where two fragments meet, a constant is per site, and is to be multiplied by both coverages. The adsorbate's atoms vibrate harmonically on a rigid slab, with imaginary modes and those under 50 cm⁻¹ raised to that, which understates the entropy of what is loosely bound.", "°C": [200, 300, 400], "forward": {"rev-vdW-DF2_zero_point_change_to_the_top_eV": -0.1, "rev-vdW-DF2_prefactor_over_the_top_at_300_°C_per_s": "1.3e+13", "log10_rate_constant_per_s": {"rev-vdW-DF2": [4.4, 6.0, 7.1], "r²SCAN+rVV10": [4.8, 6.3, 7.4], "optB88-vdW": [4.0, 5.7, 6.9], "RPBE": [3.5, 5.2, 6.5], "range": [1.3, 1.1, 0.9], "range_without_RPBE": [0.8, 0.6, 0.5]}}, "backward": {"rev-vdW-DF2_zero_point_change_to_the_top_eV": -0.01, "rev-vdW-DF2_prefactor_over_the_top_at_300_°C_per_s": "7.2e+12", "log10_rate_constant_per_s": {"rev-vdW-DF2": [0.3, 2.5, 4.1], "r²SCAN+rVV10": [-0.8, 1.6, 3.3], "optB88-vdW": [0.1, 2.4, 3.9], "RPBE": [-0.2, 2.1, 3.7], "range": [1.1, 0.9, 0.8], "range_without_RPBE": [1.1, 0.9, 0.8]}}}, "in_rev-vdW-DF2": {"apart": {"CH2C(O)CHCCH*": "C to 3 Mo (×2); C to 1 Mo (×3); O to 2 Mo", "CH*": "C to 4 Mo", "CH2C(O)CHC*": "C to 3 Mo; C to 2 Mo (×2); C to 1 Mo; O to 2 Mo"}, "along_the_path": {"before": {"eV_against_the_top_on_the_structures_mesh": -0.72, "parting_C1–C3_Å": 1.47, "bonded": "C to 3 Mo (×2); C to 2 Mo (×2); C to 1 Mo; O to 2 Mo"}, "top": {"eV_against_the_top_on_the_structures_mesh": 0.0, "parting_C1–C3_Å": 2.08, "bonded": "C to 3 Mo (×2); C to 2 Mo (×2); C to 1 Mo; O to 2 Mo"}, "after": {"eV_against_the_top_on_the_structures_mesh": -0.73, "parting_C1–C3_Å": 3.02, "bonded": "C to 3 Mo (×2); C to 2 Mo (×2); C to 1 Mo; O to 2 Mo"}}, "at_the_top": {"bonds_to_the_slab_Å": {"C1–Mo(s)": [2.1, 2.12, 2.4], "C3–Mo(s)": [2.11, 2.16, 2.18], "C4–Mo(s)": [2.53, 2.56], "C6–Mo(s)": [2.25], "C7–Mo(s)": [2.34, 2.68], "O10–Mo(s)": [2.11, 2.2]}, "own_bonds_Å": {"C3–C4": 1.45, "C4–C6": 1.45, "C6–C7": 1.44, "C6–O10": 1.38}, "bader_charge_e": -2.44, "bader_charges_e": {"C1": -0.81, "C3": -0.7, "C4": -0.14, "C6": 0.39, "C7": -0.27, "O10": -1.1}, "work_function_eV": {"clean": 4.84, "with_it": 4.37}, "d_band_centre_of_the_bonded_atoms_when_clean_eV": -0.21, "largest_move_of_a_slab_atom_Å": 0.21, "wavenumbers_cm-1": "389i 145 180 272 298 306 331 361 391 437 523 527 562 632 649 670 742 828 847 894 947 1093 1180 1213 1303 1386 2858 2996 3015 3072", "structure_Å": "C1 0.00 0.00 1.42; H2 0.03 0.08 2.52; C3 0.29 -2.06 1.34; C4 1.43 -2.57 2.08; H5 2.00 -1.97 2.81; C6 1.62 -4.01 2.09; C7 2.87 -4.70 2.21; H8 2.79 -5.78 2.41; H9 3.66 -4.22 2.80; O10 0.54 -4.74 1.65; Mo(s) -1.22 -1.09 0.10; Mo(s) 1.63 -1.09 0.04; Mo(s) 0.70 1.47 0.07; Mo(s) -0.38 -3.67 0.07; Mo(s) 2.66 -3.66 0.13; Mo(s) 3.46 -6.23 0.10; Mo(s) 0.72 -6.26 0.06"}}, "run_times": ["a search for a fragment's poses with the learned potential PET-MAD (74 atoms): 449 s on 16 vCPUs (AMD EPYC).", "a search for a step's saddles with the learned potential PET-MAD (74 atoms): 546 s on 16 vCPUs (AMD EPYC).", "rev-vdW-DF2 search for a saddle and its ends in our DFT code, with the learned potential PET-MAD choosing the steps (74 atoms): 769 s on 16 vCPUs (AMD EPYC).", "rev-vdW-DF2 relaxation of a slab in our DFT code (64 atoms): 29 s on 16 vCPUs (AMD EPYC).", "rev-vdW-DF2 single point on a slab in our DFT code, with a search for lower electronic states, 3 runs (64 to 74 atoms): 19 to 252 s each on 16 vCPUs (AMD EPYC).", "r²SCAN+rVV10 single point on a slab in our DFT code, with a search for lower electronic states, 2 runs (64 to 74 atoms): 123 s each on 16 vCPUs (AMD EPYC).", "optB88-vdW single point on a slab in our DFT code, with a search for lower electronic states, 2 runs (64 to 74 atoms): 37 to 66 s each on 16 vCPUs (AMD EPYC, Intel Xeon).", "RPBE single point on a slab in our DFT code, with a search for lower electronic states, 2 runs (64 to 74 atoms): 32 to 72 s each on 16 vCPUs (AMD EPYC).", "searches for saddles and their ends with a learned potential, and not DFT (74 atoms): 5 s on one shared H100.", "rev-vdW-DF2 force constants of an adsorbate by finite differences in our DFT code, 2 runs (74 atoms): 404 to 499 s each on 16 vCPUs (AMD EPYC)."]}